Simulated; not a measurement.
{"formula": "RbAlVF6", "space_group": "Imma", "property": "relaxed structure and formation energy", "method": {"name": "r²SCAN+U (U = 1 eV on V)", "program": "dft", "known_error": "On oxides and halides with a U in our tests, it missed measured formation enthalpies by 0.03 eV per atom and volumes by 1% on average. Its competing phases and elements may have used any of our builds. Put on one zero, their energies agreed within 0.13 meV per atom in nine of ten, but about one magnetic run in fifty ended in another state."}, "notes": ["A learned potential took the relaxation's first steps, and DFT finished it. No distortion of lower symmetry was looked for, except any that an order of spins or orbitals brings, so the crystal may be unstable against one.", "The hull is built from a list of measured and predicted phases of these elements, in the same method. Most of those were relaxed by a learned potential and then loosely by DFT, which in a few left the potential's cell as it was.", "The energies of the metals with a U, and of O₂, F₂ and Cl₂, each have a shift that is fitted to measured formation enthalpies.", "In our tests on fluorides of Cr and Co, the method favoured the metal's higher valence by about 0.2 eV per metal atom, which bears on the energy above the hull.", "A label such as F1 counts that element's sites, in the structure's order.", "The formation energy is relative to bcc Rb, fcc Al, V's fitted energy and F₂'s fitted energy.", "Our list of phases has no other structure of this formula, so none was compared.", "In our tests on five chlorides and bromides, the gap in r²SCAN with a U was up to 1.5 eV too narrow. We have tested no fluoride, whose gap may be several eV too narrow.", "r²SCAN+U can choose the wrong magnetic order, or give one to a crystal that really has none."], "structure": {"cell": {"a": 7.102, "b": 7.259, "c": 9.996}, "sites": [["Rb", "4e", 0, 0.25, 0.6143], ["Al", "4c", 0.25, 0.25, 0.25], ["V", "4a", 0, 0, 0], ["F", "4e", 0, 0.25, 0.2835], ["F", "4e", 0, 0.25, 0.9021], ["F", "16j", 0.2237, 0.075, 0.1249]], "relaxed_in": "r²SCAN+U (U = 1 eV on V)", "before_relaxation": {"source": "a calculated one from the Alexandria database", "space_group": "Imma", "cell": {"a": 7.206, "b": 7.4, "c": 10.193}, "sites": [["Rb", "4e", 0, 0.25, 0.6181], ["Al", "4c", 0.25, 0.25, 0.25], ["V", "4a", 0, 0, 0], ["F", "4e", 0, 0.25, 0.2832], ["F", "4e", 0, 0.25, 0.9026], ["F", "16j", 0.2234, 0.076, 0.1258]]}}, "values": {"formation_energy_eV_per_atom": -3.458, "energy_above_hull_meV_per_atom": 0, "band_gap_eV": 2.62, "gap_is_direct": true, "least_direct_gap_eV": 2.62, "density_g_per_cm3": 3.58, "volume_Å3_per_atom": 14.31, "magnetic_order": "antiferromagnetic", "kind_of_order_is_decided_in_this_method": true, "net_moment_μB_per_formula_unit": 0.0, "dimensions_of_bonding": 3, "is_polar": false, "nearest_neighbours_Å": {"Al–F": 1.79, "V–F": 2.06, "Rb–F": 2.88}, "neighbours": {"Rb": "10 F at 2.88 to 3.34 Å [2 more F at 3.55 Å]", "Al": "6 F (4 at 1.79 and 2 at 1.81 Å) [AlF₆ octahedron]", "V": "6 F (2 at 2.06 and 4 at 2.09 Å) [VF₆ octahedron, angles 81 to 99°]", "F1": "2 Al at 1.81 Å (159° apart) and 1 Rb at 3.31 Å", "F2": "2 V at 2.06 Å (123° apart) and 1 Rb at 2.88 Å", "F3": "1 Al at 1.79 Å, 1 V at 2.09 Å (Al–F–V 133°) and 2 Rb at 3.07 and 3.34 Å"}, "shortest_distances_of_other_pairs_Å": {"Al–Al": 3.55, "Al–V": 3.56, "V–V": 3.63}, "lowest_mixture_of_other_formulas": [{"formula": "RbAlF4", "space_group": "Pmmn", "share_of_atoms": 0.667, "formation_energy_eV_per_atom": -3.668, "structure_is_from": "the Materials Project"}, {"formula": "VF2", "space_group": "P4_2/mnm", "share_of_atoms": 0.333, "formation_energy_eV_per_atom": -2.998, "structure_is_from": "the Materials Project"}], "energy_above_that_mixture_meV_per_atom": -14}, "notes_on_the_results": {"notes": ["Through its 6 F, Al shares corners with 2 Al (Al–F–Al 159°) and 4 V. Through its 6 F, V shares corners with 4 Al and 2 V (V–F–V 123°). That count leaves out Rb.", "The relaxed crystal is itself among the listed phases, one from Alexandria.", "Occupations of the d shells' natural orbitals, out of 1 for each spin, with U = 1 eV on V: V, majority 1.00 × 2, 0.99, 0.11, 0.10 and minority 0.10, 0.09, 0.04, 0.03 × 2.", "The band gap is direct, at Γ. The valence bands are as high at the zone-boundary point k = (0, 0, 1), to within 0.01 eV. Here k is in the reciprocal axes of the conventional cell."]}, "run_times": {"relaxation_and_ground_state": ["The learned potential PET-OMat, first guess at the structure, which DFT may not use (18 atoms): 10 s on 4 vCPUs (AMD EPYC).", "r²SCAN+U single point, 7 runs: from 8 s (18 atoms, 45 k-points, spin-polarised) to 29 s (36 atoms, 16 k-points, spin-polarised, light settings) on 4 vCPUs, summing to 1.9 min.", "r²SCAN+U single point, 7 runs (spin-polarised): from 9 s (36 atoms, 16 k-points, light settings) to 27 s (18 atoms, 144 k-points) on 16 vCPUs, summing to 1.8 min.", "r²SCAN+U relaxation (18 atoms, 45 k-points, spin-polarised, 6 steps): 15 s on 16 vCPUs (Intel Xeon).", "r²SCAN+U single point with band energies, 2 runs (18 atoms, 144 k-points, spin-polarised): 17 s (bands at 36 k-points) and 31 s (bands at 79 k-points) on 16 vCPUs (Intel Xeon).", "Together these used 54 vCPU-minutes."]}}